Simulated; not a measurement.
{"formula": "Ca4CeTh3As8", "space_group": "R-3m", "property": "relaxed structure and formation energy", "method": {"name": "r²SCAN+rVV10", "program": "our DFT code", "known_error": "On compounds with a large volume per atom in our tests, it missed measured formation enthalpies by 0.06 eV per atom and volumes by 1.7% on average. Its competing phases and elements may have used any of our builds. Put on one zero, their energies agreed within 0.13 meV per atom in nine of ten, but about one magnetic run in fifty ended in another state."}, "notes": ["A learned potential took the relaxation's first steps, and DFT finished it. No distortion of lower symmetry was looked for, except any that an order of spins or orbitals brings, so the crystal may be unstable against one.", "The values with spin–orbit coupling rest on a further run, with no atom moved. All the others leave it out. In our tests on ThN and ThTe, the coupling raised the formation energy by 0.01 eV per atom in our DFT code, but by 0.06 and 0.03 in VASP.", "The hull is built from a list of measured and predicted phases of these elements, in the same method. Most of those were relaxed by a learned potential and then loosely by DFT, which in a few left the potential's cell as it was.", "In our tests the cohesive energies of Th to Cm missed by up to 1 eV per atom.", "A label such as Ca1 counts that element's sites, in the structure's order.", "The formation energy is relative to fcc Ca, fcc Ce, fcc Th and grey As.", "Our list of phases has no other structure of this formula, so none was compared.", "r²SCAN leaves the 4f electron of trivalent Ce at the Fermi level, which can make an insulator a metal. A partly filled 4f shell has several states in r²SCAN, and a calculation can end in one that is up to 0.1 eV per atom above the lowest.", "Thorium has no stable isotope, so this crystal is radioactive.", "With spin–orbit coupling a gap in r²SCAN+rVV10 is usually too narrow, so it needn't be nearer the real one than the gap without."], "caution": "Some of these results are doubtful; see the notes after them.", "structure": {"cell": {"a": 8.534, "c": 20.552}, "sites": [["Ca", "3a", 0, 0, 0], ["Ca", "9e", 0.5, 0, 0], ["Ce", "3b", 0, 0, 0.5], ["Th", "9d", 0.5, 0, 0.5], ["As", "6c", 0, 0, 0.2474], ["As", "18h", 0.1649, 0.8351, 0.5798]], "relaxed_in": "r²SCAN+rVV10", "before_relaxation": {"source": "a calculated one from the Alexandria database", "space_group": "R-3m", "cell": {"a": 8.585, "c": 20.666}, "sites": [["Ca", "3a", 0, 0, 0], ["Ca", "9e", 0.5, 0, 0], ["Ce", "3b", 0, 0, 0.5], ["Th", "9d", 0.5, 0, 0.5], ["As", "6c", 0, 0, 0.2471], ["As", "18h", 0.1651, 0.8349, 0.5794]]}}, "values": {"formation_energy_eV_per_atom": -1.574, "energy_above_hull_meV_per_atom": 1, "cohesive_energy_eV_per_atom": 5.12, "band_gap_eV": 0.65, "density_g_per_cm3": 6.13, "volume_Å3_per_atom": 27.01, "magnetic_order": "none", "formation_energy_with_spin_orbit_eV_per_atom": -1.578, "band_gap_with_spin_orbit_eV": 0.53, "dimensions_of_bonding": 3, "is_polar": false, "nearest_neighbours_Å": {"Ce–As": 2.94, "Th–As": 2.97, "Ca–As": 3.03}, "neighbours": {"Ca1": "6 As at 3.06 Å [CaAs₆ octahedron]", "Ca2": "6 As at 3.03 Å [CaAs₆ octahedron]", "Ce": "6 As at 2.94 Å [CeAs₆ octahedron]", "Th": "6 As at 2.97 Å [ThAs₆ octahedron, angles 87 to 93°]", "As1": "3 Th at 2.97 Å and 3 Ca at 3.03 Å", "As2": "1 Ce at 2.94 Å, 2 Th at 2.97 Å and 3 Ca (2 at 3.03 and 1 at 3.06 Å)"}, "lowest_mixture_of_other_formulas": [{"formula": "CaThAs2", "space_group": "R-3m", "share_of_atoms": 0.75, "formation_energy_eV_per_atom": -1.596, "structure_is_from": "Alexandria"}, {"formula": "CaCe5As6", "space_group": "C2/m", "share_of_atoms": 0.15, "formation_energy_eV_per_atom": -1.657, "structure_is_from": "Alexandria"}, {"formula": "CaAs", "space_group": "P-62m", "share_of_atoms": 0.1, "formation_energy_eV_per_atom": -1.292, "structure_is_from": "the Materials Project"}], "energy_above_that_mixture_meV_per_atom": 1}, "notes_on_the_results": {"notes": ["Through its 6 As, Ca1 shares edges with 6 Ca and 6 Th, and corners with 6 Ce. Through its 6 As, Ca2 shares edges with 6 Ca, 2 Ce and 4 Th, and corners with 6 Th. Through its 6 As, Ce shares edges with 6 Ca and 6 Th, and corners with 6 Ca. Through its 6 As, Th shares edges with 6 Ca, 2 Ce and 4 Th, and corners with 6 Ca.", "No moments survive from a start with parallel spins.", "Whether the band gap is direct is left open, since the calculated cell is nearly 4 copies of a smaller one, whose bands it folds together.", "At its size, the gap in r²SCAN+rVV10 is typically 20 to 40% too narrow, by our tests, and can be under half the real one.", "Its Ce comes out tetravalent, with no moment, which is doubtful in a compound without N, O, F or Cl: in our tests Ce was trivalent in all 30 such compounds that had a gap and a measured structure, though most of their formulas ask for that. So the real crystal, if it exists, may have moments on Ce, and then a narrower gap or none, whatever the method's usual error."]}, "run_times": {"relaxation_and_ground_state": ["The learned potential PET-MAD, first guess at the structure, which DFT may not use (16 atoms): 8 s on 4 vCPUs (AMD EPYC).", "Our DFT code, r²SCAN+rVV10 single point, 3 runs (16 atoms): from 16 s (3×3×3 k-mesh) to 42 s (108 k-points) on 4 vCPUs (Intel Xeon), summing to 88 s.", "Our DFT code, r²SCAN+rVV10 single point (16 atoms, 128 k-points): 11 s on 16 vCPUs (Intel Xeon).", "Our DFT code, r²SCAN+rVV10 relaxation (16 atoms, 50 k-points, 4 steps): 13 s on 16 vCPUs (Intel Xeon).", "Our DFT code, r²SCAN+rVV10 single point with band energies, 2 runs (16 atoms, 4×4×4 k-mesh): 11 s (bands at 14 k-points) and 16 s (bands at 61 k-points) on 16 vCPUs (Intel Xeon).", "Our DFT code, r²SCAN+rVV10+SOC single point with band energies, 2 runs (16 atoms, 3×3×3 k-mesh): 21 s (with a search for the band edges over many further k-points) and 23 s (bands at 10 k-points) on 16 vCPUs (Intel Xeon).", "Together these used 32 vCPU-minutes."]}}